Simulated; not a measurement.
{"formula": "RbAg2TaTe4", "space_group": "Ama2", "property": "electric field gradients and quadrupole couplings", "method": {"name": "r²SCAN+rVV10", "program": "dft", "known_error": "In our tests on 74 crystals, 83 quadrupole couplings of various elements lay typically 10% from the measured ones, and within 25% four times in five, though small ones can be far off."}, "notes": ["The gradients are for atoms at rest. Vzz is the tensor's principal value of largest size. A coupling is the size of eQVzz/h, for the isotope's tabulated quadrupole moment Q (Stone, IAEA, INDC(NDS)-0833, 2021). A site's number counts its element's sites in the structure's order.", "Spin–orbit coupling is left out, which can move the gradients at and beside Ta and Te. In our tests it moved some heavy elements' by next to nothing, and Bi's in Bi₂Se₃ by over half.", "The remaining notes are on the crystal's structure and ground state.", "r²SCAN+rVV10 puts Cu's and Ag's filled d levels too high, so such a compound's gap is typically 0.6 to 1.1 eV too narrow, and can close."], "caution": "Some of these results are doubtful; see the notes after them.", "values": {"sites": {"Rb": {"Vzz_1e21_V_per_m2": -1.63, "asymmetry": 0.35, "Vzz_axis": "towards a neighbouring Te", "isotope": "87Rb", "quadrupole_coupling_size_MHz": 5.26, "highest_NQR_line_MHz": 2.68}, "Ag1": {"Vzz_1e21_V_per_m2": -4.54, "asymmetry": 0.49}, "Ag2": {"Vzz_1e21_V_per_m2": -4.26, "asymmetry": 0.19}, "Ta": {"Vzz_1e21_V_per_m2": -4.13, "asymmetry": 0.74, "isotope": "181Ta", "quadrupole_coupling_size_MHz": 317, "highest_NQR_line_MHz": 64.0}, "Te1": {"Vzz_1e21_V_per_m2": 14.7, "asymmetry": 0.3}, "Te2": {"Vzz_1e21_V_per_m2": 7.39, "asymmetry": 0.77}, "Te3": {"Vzz_1e21_V_per_m2": 12.0, "asymmetry": 0.85}}}, "structure": {"cell": {"a": 8.44, "b": 20.82, "c": 6.293}, "sites": [["Rb", "4b", 0.25, 0.1846, 0], ["Ag", "4a", 0, 0, 0.2642], ["Ag", "4b", 0.25, 0.3859, 0.2325], ["Ta", "4b", 0.25, 0.3901, 0.7326], ["Te", "4b", 0.25, 0.2838, 0.5104], ["Te", "4b", 0.25, 0.4945, 0.4809], ["Te", "8c", 0.0103, 0.1165, 0.468]], "relaxed_in": "r²SCAN+rVV10", "starting_structure": "a guess, made by putting other elements into another crystal's structure, and relaxing or resizing it with learned potentials"}, "ground_state": {"method": "r²SCAN+rVV10", "program": "dft", "energy_above_hull_meV_per_atom": 5, "magnetic_order": "none"}, "notes_on_the_results": {"notes": ["Where the asymmetry is near 1, Vzz's sign and axis say little."]}, "run_times": {"this_property": ["r²SCAN+rVV10 single point with electric field gradients (16 atoms, 72 k-points): 48 s on 16 vCPUs (Intel Xeon)."]}}